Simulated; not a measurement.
{"formula": "K3IrCl6", "space_group": "P2_1/c", "property": "spin–orbit splittings at the band edges", "method": {"name": "r²SCAN with spin–orbit coupling", "program": "dft", "known_error": "In our tests on 11 semiconductors with no atom heavier than tellurium, r²SCAN's split-off energies were typically 5% under the measured ones (in Carrier and Wei, arXiv:cond-mat/0403409), while its gaps are usually too narrow, and its spin splittings have had only one test against measurement (Sakano et al., arXiv:1205.3005)."}, "notes": ["The bands, and so the gap, were made self-consistent with spin–orbit coupling, with no atom moved.", "The crystal has an inversion, which with time reversal keeps every level twofold, so no band's spins are split.", "Coordinates of k are in the reciprocal axes of the conventional cell.", "The remaining notes are on the crystal's structure and ground state.", "In our tests on compounds of Rh, Ir, Pd, Pt or Au with oxygen or a halogen, the gap in r²SCAN+rVV10 was typically 30 to 50% narrower than HSE06's, which may itself be too wide.", "With spin–orbit coupling a gap in r²SCAN+rVV10 is usually too narrow, so it needn't be nearer the real one than the gap without."], "caution": "The crystal's structure or ground state is in some doubt; see the notes after the results.", "values": {"r²SCAN_gap_without_the_coupling_eV": 2.35, "r²SCAN_gap_with_the_coupling_eV": 2.12, "valence_top_at": "zone-boundary point k = (0.5, 0.5, −0.5)", "conduction_bottom_at": "zone-boundary point k = (0.5, 0.5, −0.5)", "valence_spin_splitting_meV": 0, "valence_spin_splitting_coefficient_α_eV_Å": 0, "conduction_spin_splitting_meV": 0, "conduction_spin_splitting_coefficient_α_eV_Å": 0}, "structure": {"cell": {"a": 12.433, "b": 7.405, "c": 11.755, "beta": 108.13}, "sites": [["K", "4e", 0.098, 0.0454, 0.3581], ["K", "4e", 0.3166, 0.5693, 0.2648], ["K", "4e", 0.3176, 0.0673, 0.1145], ["Ir", "2a", 0, 0, 0], ["Ir", "2d", 0.5, 0, 0.5], ["Cl", "4e", 0.0919, 0.2386, 0.6025], ["Cl", "4e", 0.1191, 0.0028, 0.8784], ["Cl", "4e", 0.124, 0.6893, 0.6419], ["Cl", "4e", 0.3504, 0.6934, 0.0053], ["Cl", "4e", 0.3586, 0.2066, 0.3965], ["Cl", "4e", 0.4999, 0.1315, 0.6827]], "relaxed_in": "r²SCAN+rVV10", "starting_structure": "a calculated one from the Materials Project"}, "ground_state": {"method": "r²SCAN+rVV10", "program": "dft", "energy_above_hull_meV_per_atom": 0, "magnetic_order": "none"}, "notes_on_the_results": {"notes": ["Without the coupling, neither edge is a threefold level that lies clear of the other bands, so no split-off energy is given.", "The remaining notes are on the crystal's structure and ground state.", "The ground state's band edges weren't searched for again with spin–orbit coupling, so its gap with that may be too wide."]}, "run_times": {"this_property": ["r²SCAN single point, 2 runs (40 atoms): 10 s (12 k-points) and 26 s (36 k-points) on 16 vCPUs (AMD EPYC).", "r²SCAN single point with band energies, 2 runs (40 atoms, 12 k-points): 17 s (bands at 10 k-points) and 35 s (bands at 56 k-points) on 16 vCPUs (AMD EPYC).", "r²SCAN+SOC single point with band energies (40 atoms, 12 k-points, with a search for the band edges over many further k-points): 69 s on 16 vCPUs (AMD EPYC).", "Together these used 42 vCPU-minutes."]}}